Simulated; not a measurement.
{"formula": "Sr(OH)I", "space_group": "C2/m", "property": "effective masses", "method": {"name": "r²SCAN without spin–orbit coupling or phonons, as the bare bands' conductivity masses, averaged over each edge's carriers at 300 K", "program": "The DFT code and BoltzTraP2 26.3.1", "known_error": "In our tests against HSE06 with spin–orbit coupling, r²SCAN's mean masses were 8% off for the electrons of 12 semiconductors and 13% off for the holes of nine, which were mostly too light."}, "notes": ["A carrier's mass is the harmonic mean over directions.", "The distance to the next band is the least at one k-point, among the states within 0.1 eV of the edge.", "Spin–orbit coupling on its heavy atoms can change the masses markedly.", "Coordinates of k are in the reciprocal axes of the conventional cell.", "The remaining notes are on the crystal's structure and ground state.", "The gap in r²SCAN is typically 20 to 30% too narrow, by our tests.", "With spin–orbit coupling a gap in r²SCAN is usually too narrow, so it needn't be nearer the real one than the gap without."], "values": {"electron_mass_mₑ": 0.34, "electron_masses_by_direction_mₑ": {"at 11° from [10−1]": 0.35, "across that direction": 0.33}, "electron_density_of_states_mass_mₑ": 0.33, "effective_density_of_conduction_states_at_300_K_per_cm3": 4.8e+18, "conduction_bottom_at": "Γ", "distance_to_the_next_conduction_band_eV": 1.43, "hole_mass_mₑ": 1.4, "hole_masses_by_direction_mₑ": {"along b": 0.51, "at 5° from [10−1]": 9.5, "at 22° from the normal to the ab plane": 23}, "hole_density_of_states_mass_mₑ": 3.8, "effective_density_of_valence_states_at_300_K_per_cm3": 1.8e+20, "valence_top_at": "zone-boundary point k = (1, 0, 0)", "distance_to_the_next_valence_band_eV": 0.08}, "structure": {"cell": {"a": 12.159, "b": 4.409, "c": 7.538, "beta": 108.22}, "sites": [["Sr", "4i", 0.2014, 0, 0.2819], ["O", "4i", 0.3396, 0, 0.6027], ["H", "4i", 0.4206, 0, 0.6127], ["I", "4i", 0.1007, 0, 0.8052]], "relaxed_in": "r²SCAN", "starting_structure": "a calculated one from the Open Quantum Materials Database"}, "ground_state": {"method": "r²SCAN", "program": "dft", "energy_above_hull_meV_per_atom": 0, "magnetic_order": "none"}, "run_times": {"this_property": ["r²SCAN single point with band energies (8 atoms, 50 k-points, bands at 86 k-points): 14 s on 4 vCPUs (Intel Xeon).", "r²SCAN single point with band energies, 4 runs (8 atoms, 50 k-points): from 7 s (bands at 253 k-points) to 11 s (bands at 274 k-points) on 16 vCPUs (Intel Xeon), summing to 36 s.", "BoltzTraP2, band interpolation and Boltzmann transport (8 atoms, 4 bands, 577 irreducible k-points): 6 s on 4 vCPUs (AMD EPYC).", "Together these used 11 vCPU-minutes."]}}